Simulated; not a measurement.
{"formula": "La3CSb", "space_group": "Pm-3m", "property": "Bader charges", "method": {"name": "r²SCAN+rVV10, with Bader's analysis of the density", "program": "our DFT code", "known_error": "In our tests on over 100 crystals, our DFT code's and VASP's mean charges of an element differed by 0.01 e in the median, and by about 0.3 e at most, in perchlorates, where our DFT code's match a calculation with all the electrons."}, "notes": ["A Bader charge is not an oxidation state: in a salt it's usually smaller, and in an alloy it also counts how the atoms share the space.", "Our own script averages the atoms' charges, and gives any maximum of the density on a bond between two like atoms of a non-metal or metalloid to those atoms.", "Electrons between the atoms, as in an electride, count as an atom's unless the density has a maximum there.", "The values leave out spin–orbit coupling."], "values": {"mean_charges_e": {"La": 1.3, "C": -1.99, "Sb": -1.91}, "mean_basin_volumes_Å3": {"La": 24.7, "C": 17.1, "Sb": 46.7}}, "structure": {"cell": {"a": 5.165}, "sites": [["La", "3c", 0, 0.5, 0.5], ["C", "1b", 0.5, 0.5, 0.5], ["Sb", "1a", 0, 0, 0]], "relaxed_in": "r²SCAN+rVV10", "starting_structure": "a calculated one from the Alexandria database"}, "ground_state": {"method": "r²SCAN+rVV10", "program": "our DFT code", "energy_above_hull_meV_per_atom": 58, "magnetic_order": "none"}, "notes_on_the_results": {"notes": ["The remaining notes are on the crystal's structure and ground state.", "The crystal lies 58 meV per atom above another structure of this formula, one from Alexandria in space group P6_3/mmc."]}, "run_times": {"this_property": ["Our DFT code, r²SCAN+rVV10 single point with Bader charges (5 atoms, 686 k-points): 14 s on 4 vCPUs (Intel Xeon)."]}}